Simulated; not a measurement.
{"formula": "Pd3GaSn2", "space_group": "Cmcm", "property": "plasma frequency and Fermi velocity", "method": {"name": "r²SCAN", "program": "The DFT code and BoltzTraP2 26.3.1", "known_error": "In our tests on 28 metals, its plasma frequencies missed the measured ones by 13% in the median and were mostly too high, most of all in the magnets Fe and FeSn, at 1.7 and 2.6 times the measured."}, "notes": ["BoltzTraP2 interpolated the bands from 2808 irreducible k-points. The sums over the Fermi surface are at 300 K, without spin–orbit coupling. The plasma frequency is Drude's, unscreened. All electrons are taken to have one mean free path λ, which isn't calculated. Correlations that make electrons heavier are left out."], "values": {"plasma_frequency_eV": 5.97, "rms_fermi_velocity_1e5_m_per_s": 8.57, "resistivity_times_mean_free_path_1e-16_ohm_m2": 12.7, "lowest_plasma_frequency_eV": 5.44, "highest_plasma_frequency_eV": 6.24, "resistivity_times_mean_free_path_along_best_axis_1e-16_ohm_m2": 12.2, "resistivity_times_mean_free_path_along_worst_axis_1e-16_ohm_m2": 13.7}, "structure": {"cell": {"a": 11.612, "b": 6.94, "c": 5.596}, "sites": [["Pd", "4a", 0, 0, 0], ["Pd", "8e", 0.3576, 0, 0], ["Ga", "4c", 0, 0.3068, 0.25], ["Sn", "8g", 0.1773, 0.8368, 0.25]], "relaxed_in": "r²SCAN", "starting_structure": "a calculated one from the Alexandria database"}, "ground_state": {"method": "r²SCAN", "program": "dft", "energy_above_hull_meV_per_atom": 53, "magnetic_order": "none"}, "notes_on_the_results": {"notes": ["The plasma frequency is 6.24 eV along b, 6.20 along a and 5.44 along c, with a root mean square of 5.97. On their own k-mesh, these sums have 0.35 states per eV and atom at the Fermi level.", "The resistivity times λ is 12.2 × 10⁻¹⁶ Ω m² along b, 12.3 along a and 13.7 along c, with a harmonic mean of 12.7."]}, "run_times": {"this_property": ["r²SCAN single point with band energies, 12 runs (12 atoms, 192 k-points): from 17 s (bands at 68 k-points) to 89 s (bands at 936 k-points) on 16 vCPUs (Intel Xeon), summing to 8.9 min.", "BoltzTraP2, band interpolation and Boltzmann transport, 5 runs (12 atoms, 6 bands): from 8 s (68 irreducible k-points) to 50 s (2,808 irreducible k-points) on 4 vCPUs (AMD EPYC), summing to 91 s.", "Together these used 2.5 vCPU-hours."]}}